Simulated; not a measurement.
{"formula": "WB4", "space_group": "P6_3/mmc", "property": "relaxed structure and ground state", "method": {"name": "rev-vdW-DF2", "program": "VASP 6.6.1", "in_general": "The crystal is relaxed with density functional theory in VASP, a plane-wave PAW code, using rev-vdW-DF2, a nonlocal van der Waals functional, with spin. DFT starts from a learned potential's guess (PET-MAD or PET-OMat) where that lies near the starting structure, and from the starting structure too where the guess goes far. A few collinear magnetic orders are tried wherever a moment survives, and the relaxation keeps the starting symmetry unless such an order lowers it. All this is at 0 K, for perfectly ordered crystals, without zero-point energy, spin–orbit coupling or a Hubbard U. VASP gives the energies, forces and stresses, and our own optimiser moves the atoms and the cell, with the stress corrected for the finite cutoff.", "caveats": ["Two compounds called WB₄ have this group. This is the stoichiometric one, made under high pressure, and a model of the usual one, which is about WB₄.₂, is calculated apart."]}, "structure": {"cell": {"a": 2.95, "c": 10.992}, "sites": [["W", "2c", "1/3", "2/3", 0.25], ["B", "4f", "1/3", "2/3", 0.0458], ["B", "4f", "1/3", "2/3", 0.611]], "relaxed_in": "rev-vdW-DF2", "starting_structure": "a calculated one from the Open Quantum Materials Database", "before_relaxation": {"space_group": "P6_3/mmc", "cell": {"a": 2.951, "c": 10.999}, "sites": [["W", "2c", "1/3", "2/3", 0.25], ["B", "4f", "1/3", "2/3", 0.0454], ["B", "4f", "1/3", "2/3", 0.6109]]}}, "values": {"volume_Å3_per_atom": 8.28, "density_g_per_cm3": 9.11, "formation_energy_eV_per_atom": -0.239, "band_gap_eV": 0.0, "magnetic_order": "none"}, "notes_on_the_results": {"notes": ["Relaxed WB₄: space group P6_3/mmc, 10 atoms in the primitive cell, 8.28 Å³ per atom, 9.11 g/cm³", "Neighbours: W has 8 B (2 at 2.24 and 6 at 2.29 Å) and 6 W at 2.95 Å. B1 has 7 B (1 at 1.72, 3 at 1.85 and 3 at 1.98 Å) and 1 W at 2.24 Å. B2 has 4 B (1 at 1.72 and 3 at 1.85 Å) and 3 W at 2.29 Å.", "Formation energy: −0.239 eV per atom, from bcc W (space group Im-3m) and α-rhombohedral B (space group R-3m).", "Magnetism: no moments survive from a start with parallel spins.", "Band gap (rev-vdW-DF2): none, so it is a metal. Its electrons could fill whole bands, but these overlap the next by at least 0.87 eV. The density of states at the Fermi level, averaged over about 0.1 eV, is 0.10 per eV per atom."]}, "run_times": {"this_calculation": ["The learned potential PET-MAD, first guess at the structure, which DFT may not use (10 atoms): 15 s on 4 vCPUs (AMD EPYC).", "VASP, rev-vdW-DF2 single point, 2 runs (10 atoms): 20 s (72 k-points, spin-polarised, light settings) and 78 s (784 k-points) on 16 vCPUs (AMD EPYC).", "The learned potential PET-OMat, finite-difference Hessian to precondition DFT's relaxation, 2 runs (10 atoms): 11 to 15 s each on 4 vCPUs (AMD EPYC).", "VASP, rev-vdW-DF2 relaxation, 2 runs (10 atoms, 3 steps): 70 s (300 k-points) and 88 s (784 k-points) on 16 vCPUs (AMD EPYC).", "VASP, rev-vdW-DF2 single point with band energies (10 atoms, 676 k-points, bands at 125 k-points): 53 s on 16 vCPUs (AMD EPYC).", "Together these used 85 vCPU-minutes."]}}